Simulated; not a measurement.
{"formula": "V2FeGe", "space_group": "Ama2", "property": "magnetic moments under pressure", "method": {"name": "r²SCAN, from cells of slightly less and more volume with the shape and atoms relaxed, at 0 K", "program": "dft", "known_error": "In our tests of r²SCAN on three strongly magnetic metals, the net moment's fall with pressure was within 12% of the measured one in two of them, but three times too small in YFe₂, and in 29 crystals whose d ln m/d ln V was 1 or more, another meta-GGA found no magnetic order in half, and typically differed by a factor of two in the rest."}, "notes": ["The remaining notes are on the crystal's structure and ground state.", "r²SCAN puts the magnetic metals Cr, Fe and Co too low in energy beside many of their compounds, so one that has been made can seem unstable, most of all where that element is among its competing phases.", "r²SCAN can give a metal moments that are too large, or that the real one lacks, and can choose the wrong order."], "structure": {"cell": {"a": 4.634, "b": 6.624, "c": 6.631}, "sites": [["V", "4a", 0, 0, 0], ["V", "4b", 0.25, 0.1194, 0.3711], ["Fe", "4b", 0.25, 0.3725, 0.1153], ["Ge", "4b", 0.25, 0.2452, 0.7449]], "relaxed_in": "r²SCAN", "starting_structure": "a calculated one from the Materials Project"}, "values": {"log_moment_slope_with_log_volume": 2.57, "hydrostatic_bulk_modulus_GPa": 171}, "ground_state": {"method": "r²SCAN", "program": "dft", "energy_above_hull_meV_per_atom": 70, "magnetic_order": "antiferromagnetic"}, "notes_on_the_results": {"notes": ["With 2% less and more volume (steps of 0.02 in ln V), and the shape and atoms relaxed, in the same magnetic order, the pressure changes by +3.56 and −3.28 GPa, which is a bulk modulus of 171 GPa. Each 1% of volume changes a by 0.35%, b by 0.35% and c by 0.30%.", "The integral of the spin density's size, which is 0.73 μB per atom, changes by −5.24% when squeezed and by +5.03% when stretched, so d ln m/d ln V is 2.57."]}, "run_times": {"this_property": ["r²SCAN relaxation in a fixed cell, 6 runs (16 atoms, 432 k-points, spin-polarised): from 31 s to 2.2 min (both of those: 3 steps) on 16 vCPUs, summing to 6.7 min."]}}